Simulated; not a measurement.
{"formula": "GdIrCl6", "space_group": "C2", "property": "band gap", "method": {"name": "HSE06, without phonons or spin–orbit coupling, but for the values that name the coupling", "program": "dft", "known_error": "We have no test on such crystals, and in our tests on nine compounds of Pd, Pt or Ir without moments, none an oxide, fluoride or chloride, HSE06 missed the measured gap by 0.3 eV on average, either way."}, "notes": ["The least direct gap is taken within one spin.", "HSE06's band edges were sought on its k-mesh, at points where the ground state's bands lie at or near their edges, and where its own levels pointed to a narrower gap. So a place that symmetry doesn't fix is usually taken from those bands, and is only rough.", "That is with the moments along c, and is only an estimate, since a magnet's band edges may be other states in the two methods.", "Coordinates of k are in the reciprocal axes of the conventional cell.", "The remaining notes are on the crystal's structure and ground state.", "r²SCAN+rVV10 can choose the wrong magnetic order, or give one to a crystal that really has none."], "caution": "The crystal's structure or ground state is in some doubt; see the notes after the results.", "values": {"band_gap_eV": 3.54, "gap_type": "between opposite spins", "valence_top_at": "near k = (0.44, 0, −0.52)", "conduction_bottom_at": "zone-boundary point k = (0, 1, 0.5)", "least_direct_gap_eV": 3.66, "least_direct_gap_at": "zone-boundary point k = (0, 1, 0.5)", "band_gap_with_spin_orbit_eV": 3.44}, "structure": {"cell": {"a": 6.293, "b": 10.868, "c": 6.252, "beta": 109.53}, "sites": [["Gd", "2a", 0, 0, 0], ["Ir", "2a", 0, 0.6682, 0], ["Cl", "4c", 0.2236, 0.6741, 0.7622], ["Cl", "4c", 0.222, 0.5149, 0.2435], ["Cl", "4c", 0.2373, 0.8151, 0.2468]], "relaxed_in": "r²SCAN+rVV10", "starting_structure": "a calculated one from the Open Quantum Materials Database"}, "ground_state": {"method": "r²SCAN+rVV10", "program": "dft", "energy_above_hull_meV_per_atom": 57, "band_gap_eV": 2.29, "band_gap_with_spin_orbit_eV": 2.19, "magnetic_order": "ferromagnetic", "kind_of_order_is_decided_in_this_method": false}, "notes_on_the_results": {"notes": ["The valence top is in the majority spin, and the conduction bottom in the other.", "The gap with spin–orbit coupling is HSE06's, less the 0.10 eV that the coupling takes from the gap in r²SCAN+rVV10 on this structure.", "The remaining notes are on the crystal's structure and ground state.", "The magnetic order is undecided, since the lowest states are too close to rank with confidence."]}, "run_times": {"this_property": ["HSE06 single point with band energies (8 atoms, 36 k-points, bands at 7 k-points, spin-polarised): 35 s on 16 vCPUs (Intel Xeon)."]}}